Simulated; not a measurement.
{"formula": "KNiIO6", "space_group": "P312", "property": "Seebeck coefficient against doping and temperature", "of": {"carriers": "electrons"}, "method": {"name": "Boltzmann equation at a constant relaxation time, on HSE06's bands with spin–orbit coupling, as our own script fitted them to its levels and r²SCAN's", "program": "The DFT code and BoltzTraP2 26.3.1", "known_error": "In our only tests with gaps over 1 eV in r²SCAN, on three oxides and TiCoSb, whose gaps reach 2.2 eV, it fell short of all 14 measured coefficients, typically by a third."}, "notes": ["BoltzTraP2 interpolated the bands from 94 k-points that symmetry leaves distinct, and misses further points near the edges by about 1 meV.", "Each mass is that of one parabolic band with as many electrons and the same conductivity or Seebeck coefficient.", "The values without an axis are for grains of all orientations side by side.", "While one sign of carrier conducts, the coefficient depends on how the relaxation time changes with energy, and not on its length. The second set of values has scattering in proportion to the density of states, which in doped crystals missed measurements by more, nearly always falling short, and sometimes had the wrong sign.", "Doping only moves the Fermi level in the static crystal's bands, which is crude at 10²¹ per cm³. Phonon drag and polarons are left out, and whether the crystal can be so doped or so heated isn't calculated.", "The remaining notes are on the crystal's structure and ground state.", "The gap in r²SCAN is typically 20 to 30% too narrow, by our tests."], "caution": "Some of these results are doubtful; see the notes after them.", "values": {"net_doping_per_cm3": [1e+18, 1e+19, 1e+20, 1e+21], "seebeck_coefficient_microvolt_per_K": {"300 K": [-743, -545, -348, -160], "600 K": [-803, -604, -406, -208], "900 K": [-826, -627, -429, -229]}, "seebeck_coefficient_with_scattering_by_density_of_states_microvolt_per_K": {"300 K": [-685, -487, -294, -128], "600 K": [-786, -588, -391, -202], "900 K": [-830, -632, -434, -238]}, "seebeck_coefficient_by_axis_microvolt_per_K": {"a": {"300 K": [-746, -548, -351, -162], "600 K": [-804, -606, -408, -209], "900 K": [-827, -629, -430, -230]}, "c": {"300 K": [-693, -494, -298, -115], "600 K": [-767, -569, -371, -177], "900 K": [-796, -598, -399, -200]}}, "conductivity_over_relaxation_time_1e18_per_ohm_m_s": {"300 K": [0.0066, 0.066, 0.66, 6.2], "600 K": [0.0055, 0.055, 0.54, 5.2], "900 K": [0.0046, 0.046, 0.46, 4.4]}, "conductivity_over_relaxation_time_by_axis_1e18_per_ohm_m_s": {"a": {"300 K": [0.0094, 0.094, 0.93, 8.9], "600 K": [0.0078, 0.078, 0.78, 7.5], "900 K": [0.0067, 0.067, 0.66, 6.4]}, "c": {"300 K": [0.0012, 0.012, 0.12, 0.85], "600 K": [0.00071, 0.007, 0.069, 0.6], "900 K": [0.00051, 0.0051, 0.05, 0.46]}}, "fermi_level_above_the_conduction_band_bottom_eV": {"300 K": [-0.16, -0.1, -0.04, 0.04], "600 K": [-0.37, -0.25, -0.13, 0.0], "900 K": [-0.6, -0.42, -0.24, -0.06]}, "conductivity_mass_in_electron_masses": {"300 K": [4.2, 4.2, 4.3, 4.5], "600 K": [5.2, 5.2, 5.2, 5.4], "900 K": [6.1, 6.1, 6.1, 6.4]}, "seebeck_mass_in_electron_masses": {"300 K": [6.9, 6.9, 6.9, 6.7], "600 K": [5.5, 5.5, 5.5, 5.1], "900 K": [4.4, 4.4, 4.3, 4.1]}, "highest_power_factor_over_relaxation_time_1e10_W_per_m_K2_s": {"300 K": 16, "600 K": 22, "900 K": 23}, "doping_at_that_power_factor_per_cm3": {"300 K": 9e+20, "600 K": 1e+21, "900 K": 1e+21}, "seebeck_coefficient_at_that_power_factor_microvolt_per_K": {"300 K": -166, "600 K": -208, "900 K": -229}, "gap_of_these_bands_eV": 3.24}, "structure": {"cell": {"a": 4.954, "c": 6.076}, "sites": [["K", "1a", 0, 0, 0], ["Ni", "1d", "1/3", "2/3", 0.5], ["I", "1f", "2/3", "1/3", 0.5], ["O", "6l", 0.0028, 0.3769, 0.6733]], "relaxed_in": "r²SCAN", "starting_structure": "a calculated one from the Materials Project"}, "ground_state": {"method": "r²SCAN", "program": "dft", "energy_above_hull_meV_per_atom": 0, "magnetic_order": "none"}, "notes_on_the_results": {"notes": ["The bands are r²SCAN's, corrected by a fit to HSE06's own levels at 57 k-points. Near the edges the fit misses a point that is left out of it by about 9 meV, on average.", "The bands have a gap of 3.24 eV, against a gap of 1.74 eV in r²SCAN with spin–orbit coupling.", "Within 0.3 eV of their bottom, the conduction bands have minima at a point near k = (0.67, −0.33, 0.2) (2 valleys). Here k is in the reciprocal axes of the conventional cell. Near the valence band's top the fit misses one of HSE06's own levels by 38 meV. Valleys with a barrier of under 15 meV between them count as one.", "The highest power factor is sought among the dopings of 10¹⁷ to 10²¹ per cm³ that give the coefficient the carriers' own sign, and leave the Fermi level within 0.5 eV of the gap. At 600 and 900 K it is still rising at one of those limits."]}, "run_times": {"this_property": ["r²SCAN+SOC single point with band energies, 3 runs (9 atoms, 81 k-points): from 12 s to 25 s (both of those: bands at 40 k-points) on 16 vCPUs (Intel Xeon), summing to 50 s.", "r²SCAN+SOC single point with band energies (9 atoms, 81 k-points, bands at 9 k-points): 18 s on 4 vCPUs (Intel Xeon).", "Gaussian-process model of a hybrid's correction to the bands, 4 runs: 1 to 3 s each on 4 vCPUs (AMD EPYC), summing to 7 s.", "HSE06+SOC single point with band energies, 3 runs (9 atoms, 48 k-points, light settings): from 58 s (bands at 18 k-points) to 2.1 min (bands at 15 k-points) on 16 vCPUs, summing to 5.1 min.", "BoltzTraP2, band interpolation and Boltzmann transport (9 atoms, 18 bands, 94 irreducible k-points): 13 s on 4 vCPUs (AMD EPYC).", "BoltzTraP2, band interpolation and search for valleys (9 atoms, 18 bands, 94 irreducible k-points): 2 s on 4 vCPUs (AMD EPYC).", "Together these used 97 vCPU-minutes."]}}